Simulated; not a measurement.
{"formula": "Sr4Ta2O9", "space_group": "P6_3/m", "property": "point defect", "of": {"defect": "V on Ta's site"}, "method": {"name": "HSE06 supercell at one k-point, with the atoms held where r²SCAN left them after a search in PBEsol, and corrected for its size", "program": "VASP 6.6.1, with our DFT code for the band gap and the permittivities, and pydefect 0.10.1 for the correction", "known_error": "Twelve levels of V to Ni in five semiconductors, none an oxide or halide, lay 0.2 eV too near the valence band on average and up to 0.75; it binds localised holes less deeply than our study in r²SCAN, by up to 2 eV in the widest gaps."}, "notes": ["Charges from +2 to −4 were calculated, in a supercell of 90 atoms whose images lie 10.2 Å apart. There, at one mean-value k-point, away from Γ, VASP relaxed 39 defect structures with PBEsol, and then, with r²SCAN, the best at each charge that the defect held. A relaxation stops, often at its first step in the second functional, once it is predicted to gain under 4 meV more in the first or 8 meV in the second, and that gain is counted. One that runs out of steps may have up to 50 meV left. The size correction (after Kumagai and Oba) uses a static permittivity of 15 to 24 by axis.", "An electron that might trap itself beside it wasn't sought.", "The remaining notes are on the crystal's structure and ground state.", "In a wide-gap oxide of Ti, V, Nb, Ta, Mo or W, the gap in r²SCAN is typically 0 to 15% below the measured edge of absorption, by our tests."], "caution": "Some of these results are doubtful; see the notes after them.", "structure": {"cell": {"a": 5.885, "c": 15.69}, "sites": [["Sr", "2a", 0, 0, 0.25], ["Sr", "2b", 0, 0, 0], ["Sr", "4f", "1/3", "2/3", 0.1375], ["Ta", "4f", "1/3", "2/3", 0.6548], ["O", "6h", 0.4495, 0.04, 0.25], ["O", "12i", 0.0823, 0.3506, 0.6029]], "relaxed_in": "r²SCAN", "starting_structure": "a calculated one from the Alexandria database"}, "values": {"stable_charges": null, "transition_levels": null}, "ground_state": {"method": "r²SCAN", "program": "our DFT code", "energy_above_hull_meV_per_atom": 7, "magnetic_order": "none"}, "notes_on_the_results": {"notes": ["VASP then ran HSE06 on eight of the defect's structures and on the perfect cell, with the atoms held. Those are the states that were stable in r²SCAN or might become so, with any other spin that lay lowest in PBEsol but that neither of the two could hold, and the hybrid hasn't tested any other charge. The valence-band top is the perfect cell's highest level, moved by r²SCAN's step from its k-point to the true top, and the gap of 5.9 eV is HSE06's by our DFT code. These values leave out spin–orbit coupling, which narrows the ground state's gap by 0.03 eV.", "Its levels in HSE06 aren't settled, since not every run finished soundly.", "Counting from the valence-band top, the study from r²SCAN's energies, in the same gap, has (+2/+1) unsettled at 0.34 eV; (+1/0) at 1.21 eV; (0/−1) at 3.99 eV; (−1/−2) at 5.01 eV; (−2/−4) at 5.16 eV. That study's energy at a charge of +1 isn't plain r²SCAN's, whose self-interaction tends to spread a carrier. The trapped hole's energy is taken from its orbital, as calculated in the same structure without that carrier.", "These further numbers aren't settled. By HSE06's own states, at +2, +1, 0, −1, −2 and −3, the metastable (+1/0) lies 0.79 eV above the valence-band top, (+2/0) lies 0.90 eV above the valence-band top, (0/−1) lies 2.30 eV below the conduction-band bottom, (−1/−2) lies 1.14 eV below the conduction-band bottom and (−2/−3) lies 0.65 eV below the conduction-band bottom.", "The remaining notes are on the crystal's structure and ground state.", "The crystal lies 7 meV per atom above another structure of this formula, one from Alexandria in space group P2_1/c."]}, "run_times": {"this_property": ["Our DFT code, HSE06 single point with band energies (30 atoms, 32 k-points, bands at 2 k-points): 2.7 min on 16 vCPUs (AMD EPYC).", "Our DFT code, r²SCAN single point with band energies (30 atoms, 50 k-points, bands at 4 k-points): 17 s on 4 vCPUs (AMD EPYC).", "Our DFT code, r²SCAN DFPT Γ-point phonons, permittivity and Born charges with their ground state (30 atoms, 32 k-points, further k-points of its own for the field's response): 62 s on 16 vCPUs (AMD EPYC).", "pydefect, finite-size charge corrections, 53 runs: 2 to 5 s each on 4 vCPUs, summing to 2.2 min.", "Its runs, timed or not, include those on the perfect crystal, and the semilocal search for the defect's structures."]}}